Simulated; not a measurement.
{"series": "Guests on sites of Ir at the intrinsic stacking fault on (1 1 1) in fcc Ir", "what_changes": "the guest", "about": "These values are gathered from the members' own records, and the series may have further members that aren't given here. A pair of members is compared in the methods that have both. The methods disagree on it if two put it in opposite orders, each by more than any stated margin, and it's otherwise too close to tell if one is within that margin. Signs are counted likewise. A percentage is null where the mean size is within the margin. Agreement between methods doesn't show that they're right.", "quantities": [{"quantity": "the segregation energy on the site nearest the fault's middle, in eV", "methods_and_checks": [{"for": ["a vacancy of Ir"], "about": "Each energy is against a site far from the fault, and is negative where the fault binds the guest. r²SCAN relaxed a member in the DFT code, with plane waves and PAW, and any other functional is a single point on that structure, scaled to its own volume but for HSE06 and TASK. These segregation energies haven't been checked against measurements."}, {"for": ["Li on a site of Ir", "Be on a site of Ir", "Mg on a site of Ir", "Al on a site of Ir", "Si on a site of Ir", "P on a site of Ir", "S on a site of Ir", "Ca on a site of Ir", "Sc on a site of Ir", "Ti on a site of Ir", "V on a site of Ir", "Cr on a site of Ir", "Mn on a site of Ir", "Fe on a site of Ir", "Co on a site of Ir", "Cu on a site of Ir", "Zn on a site of Ir", "Ga on a site of Ir", "Ge on a site of Ir", "As on a site of Ir", "Se on a site of Ir", "Y on a site of Ir", "Nb on a site of Ir", "Mo on a site of Ir", "Ru on a site of Ir", "Rh on a site of Ir", "Pd on a site of Ir", "Ag on a site of Ir", "Cd on a site of Ir", "In on a site of Ir", "Sn on a site of Ir", "Sb on a site of Ir", "Te on a site of Ir", "La on a site of Ir", "Hf on a site of Ir", "Ta on a site of Ir", "W on a site of Ir", "Re on a site of Ir", "Os on a site of Ir", "Pt on a site of Ir", "Au on a site of Ir", "Pb on a site of Ir", "Bi on a site of Ir"], "about": "Each energy is against a site far from the fault, and is negative where the fault binds the guest. r²SCAN relaxed a member in the DFT code, with plane waves and PAW, and any other functional is a single point on that structure, scaled to its own volume but for HSE06 and TASK. No segregation energy has been checked directly. The changes that they imply in an intrinsic fault's energy missed their check against four measured alloys of Cu and Ag, with 5 to 10% of solute: all fell, as measured, but the median error was 75% (8 mJ/m²), and the three of Cu fell too far."}], "members": [{"member": "a vacancy of Ir", "r2SCAN": -0.438, "PBEsol": -0.414, "RPBE": -0.382}, {"member": "Li on a site of Ir", "r2SCAN": -0.412, "PBEsol": -0.392, "RPBE": -0.36}, {"member": "Be on a site of Ir", "r2SCAN": -0.342, "PBEsol": -0.328, "RPBE": -0.301}, {"member": "Mg on a site of Ir", "r2SCAN": -0.377, "PBEsol": -0.354, "RPBE": -0.327}, {"member": "Al on a site of Ir", "r2SCAN": -0.316, "PBEsol": -0.299, "RPBE": -0.275}, {"member": "Si on a site of Ir", "r2SCAN": -0.261, "PBEsol": -0.25, "RPBE": -0.233}, {"member": "P on a site of Ir", "note": "The guest lies 0.4 Å off its site at the reference, and not every direction was tried at each site. ", "r2SCAN": -0.355, "PBEsol": -0.33, "RPBE": -0.333}, {"member": "S on a site of Ir", "note": "The guest lies 0.61 Å off its site at the reference, and not every direction was tried at each site. ", "r2SCAN": -0.383, "PBEsol": -0.347, "RPBE": -0.332}, {"member": "Ca on a site of Ir", "r2SCAN": -0.451, "PBEsol": -0.406, "RPBE": -0.383}, {"member": "Sc on a site of Ir", "r2SCAN": -0.394, "PBEsol": -0.369, "RPBE": -0.341}, {"member": "Ti on a site of Ir", "r2SCAN": -0.338, "PBEsol": -0.325, "RPBE": -0.296}, {"member": "V on a site of Ir", "r2SCAN": -0.291, "PBEsol": -0.278, "RPBE": -0.254}, {"member": "Cr on a site of Ir", "note": "In PBEsol the largest moments at the main sites are 0.66, 0 and 0.42 μB, unlike r²SCAN's, so its energies are of another magnetic state. In RPBE the largest moments at the main sites are 1.53, 1.38 and 1.47 μB, unlike r²SCAN's, so its energies are of another magnetic state.", "r2SCAN": -0.153, "PBEsol": -0.213, "RPBE": -0.161}, {"member": "Mn on a site of Ir", "note": "In PBEsol the largest moments at the main sites are 2.42, 2.59 and 2.41 μB, unlike r²SCAN's, so its energies are of another magnetic state.", "r2SCAN": -0.261, "PBEsol": -0.187, "RPBE": -0.193}, {"member": "Fe on a site of Ir", "r2SCAN": -0.291, "PBEsol": -0.233, "RPBE": -0.234}, {"member": "Co on a site of Ir", "note": "In PBEsol the largest moments at the main sites are 1.15, 1.43 and 1.28 μB, unlike r²SCAN's, so its energies are of another magnetic state.", "r2SCAN": -0.182, "PBEsol": -0.18, "RPBE": -0.178}, {"member": "Cu on a site of Ir", "r2SCAN": -0.3, "PBEsol": -0.281, "RPBE": -0.26}, {"member": "Zn on a site of Ir", "r2SCAN": -0.328, "PBEsol": -0.31, "RPBE": -0.288}, {"member": "Ga on a site of Ir", "r2SCAN": -0.299, "PBEsol": -0.285, "RPBE": -0.264}, {"member": "Ge on a site of Ir", "r2SCAN": -0.268, "PBEsol": -0.26, "RPBE": -0.244}, {"member": "As on a site of Ir", "r2SCAN": -0.329, "PBEsol": -0.329, "RPBE": -0.322}, {"member": "Se on a site of Ir", "r2SCAN": -0.411, "PBEsol": -0.369, "RPBE": -0.364}, {"member": "Y on a site of Ir", "r2SCAN": -0.457, "PBEsol": -0.409, "RPBE": -0.388}, {"member": "Nb on a site of Ir", "r2SCAN": -0.348, "PBEsol": -0.326, "RPBE": -0.3}, {"member": "Mo on a site of Ir", "r2SCAN": -0.285, "PBEsol": -0.262, "RPBE": -0.243}, {"member": "Ru on a site of Ir", "r2SCAN": -0.08, "PBEsol": -0.074, "RPBE": -0.069}, {"member": "Rh on a site of Ir", "r2SCAN": -0.052, "PBEsol": -0.048, "RPBE": -0.046}, {"member": "Pd on a site of Ir", "r2SCAN": -0.143, "PBEsol": -0.123, "RPBE": -0.12}, {"member": "Ag on a site of Ir", "r2SCAN": -0.272, "PBEsol": -0.239, "RPBE": -0.231}, {"member": "Cd on a site of Ir", "r2SCAN": -0.327, "PBEsol": -0.296, "RPBE": -0.281}, {"member": "In on a site of Ir", "r2SCAN": -0.32, "PBEsol": -0.295, "RPBE": -0.278}, {"member": "Sn on a site of Ir", "r2SCAN": -0.294, "PBEsol": -0.275, "RPBE": -0.259}, {"member": "Sb on a site of Ir", "r2SCAN": -0.273, "PBEsol": -0.26, "RPBE": -0.248}, {"member": "Te on a site of Ir", "r2SCAN": -0.313, "PBEsol": -0.309, "RPBE": -0.308}, {"member": "La on a site of Ir", "r2SCAN": -0.497, "PBEsol": -0.409, "RPBE": -0.413}, {"member": "Hf on a site of Ir", "r2SCAN": -0.38, "PBEsol": -0.356, "RPBE": -0.329}, {"member": "Ta on a site of Ir", "r2SCAN": -0.334, "PBEsol": -0.317, "RPBE": -0.29}, {"member": "W on a site of Ir", "r2SCAN": -0.284, "PBEsol": -0.264, "RPBE": -0.244}, {"member": "Re on a site of Ir", "r2SCAN": -0.205, "PBEsol": -0.183, "RPBE": -0.172}, {"member": "Os on a site of Ir", "r2SCAN": -0.087, "PBEsol": -0.076, "RPBE": -0.072}, {"member": "Pt on a site of Ir", "r2SCAN": -0.039, "PBEsol": -0.029, "RPBE": -0.032}, {"member": "Au on a site of Ir", "r2SCAN": -0.169, "PBEsol": -0.144, "RPBE": -0.144}, {"member": "Pb on a site of Ir", "r2SCAN": -0.305, "PBEsol": -0.28, "RPBE": -0.269}, {"member": "Bi on a site of Ir", "r2SCAN": -0.333, "PBEsol": -0.311, "RPBE": -0.308}], "agreement": {"margin": 0.01, "all methods": {"on_each_member's_sign": {"agree": 44, "disagree": 0}, "on_each_pair's_order": {"agree": 833, "disagree": 15, "too_close_to_tell": 98}}, "PBEsol against r2SCAN": {"on_each_member's_sign": {"agree": 44, "disagree": 0}, "on_each_pair's_order": {"agree": 850, "disagree": 9, "too_close_to_tell": 87}, "mean_difference": 0.0217, "mean_absolute_difference_as_percent_of_the_mean_size": 8.3, "mean_absolute_difference_in_changes_between_members_as_percent_of_their_mean_size": 17.7}, "RPBE against r2SCAN": {"on_each_member's_sign": {"agree": 44, "disagree": 0}, "on_each_pair's_order": {"agree": 848, "disagree": 8, "too_close_to_tell": 90}, "mean_difference": 0.0365, "mean_absolute_difference_as_percent_of_the_mean_size": 12.5, "mean_absolute_difference_in_changes_between_members_as_percent_of_their_mean_size": 18.9}}}, {"quantity": "the segregation energy on the next site, 3.3 Å from the fault's middle, in eV", "methods_and_checks": [{"for": ["a vacancy of Ir"], "about": "Each energy is against a site far from the fault, and is negative where the fault binds the guest. r²SCAN relaxed a member in the DFT code, with plane waves and PAW, and any other functional is a single point on that structure, scaled to its own volume but for HSE06 and TASK. These segregation energies haven't been checked against measurements."}, {"for": ["Li on a site of Ir", "Be on a site of Ir", "Mg on a site of Ir", "Al on a site of Ir", "Si on a site of Ir", "P on a site of Ir", "S on a site of Ir", "Ca on a site of Ir", "Sc on a site of Ir", "Ti on a site of Ir", "V on a site of Ir", "Cr on a site of Ir", "Mn on a site of Ir", "Fe on a site of Ir", "Co on a site of Ir", "Cu on a site of Ir", "Zn on a site of Ir", "Ga on a site of Ir", "Ge on a site of Ir", "As on a site of Ir", "Se on a site of Ir", "Y on a site of Ir", "Nb on a site of Ir", "Mo on a site of Ir", "Ru on a site of Ir", "Rh on a site of Ir", "Pd on a site of Ir", "Ag on a site of Ir", "Cd on a site of Ir", "In on a site of Ir", "Sn on a site of Ir", "Sb on a site of Ir", "Te on a site of Ir", "La on a site of Ir", "Hf on a site of Ir", "Ta on a site of Ir", "W on a site of Ir", "Re on a site of Ir", "Os on a site of Ir", "Pt on a site of Ir", "Au on a site of Ir", "Pb on a site of Ir", "Bi on a site of Ir"], "about": "Each energy is against a site far from the fault, and is negative where the fault binds the guest. r²SCAN relaxed a member in the DFT code, with plane waves and PAW, and any other functional is a single point on that structure, scaled to its own volume but for HSE06 and TASK. No segregation energy has been checked directly. The changes that they imply in an intrinsic fault's energy missed their check against four measured alloys of Cu and Ag, with 5 to 10% of solute: all fell, as measured, but the median error was 75% (8 mJ/m²), and the three of Cu fell too far."}], "members": [{"member": "a vacancy of Ir", "r2SCAN": -0.179, "PBEsol": -0.141, "RPBE": -0.14}, {"member": "Li on a site of Ir", "r2SCAN": -0.166, "PBEsol": -0.132, "RPBE": -0.128}, {"member": "Be on a site of Ir", "r2SCAN": -0.165, "PBEsol": -0.137, "RPBE": -0.135}, {"member": "Mg on a site of Ir", "r2SCAN": -0.155, "PBEsol": -0.121, "RPBE": -0.117}, {"member": "Al on a site of Ir", "r2SCAN": -0.157, "PBEsol": -0.128, "RPBE": -0.125}, {"member": "Si on a site of Ir", "r2SCAN": -0.139, "PBEsol": -0.115, "RPBE": -0.113}, {"member": "P on a site of Ir", "note": "The guest lies 0.4 Å off its site at the reference, and not every direction was tried at each site. ", "r2SCAN": -0.166, "PBEsol": -0.148, "RPBE": -0.153}, {"member": "S on a site of Ir", "note": "The guest lies 0.61 Å off its site at the reference, and not every direction was tried at each site. ", "r2SCAN": -0.168, "PBEsol": -0.149, "RPBE": -0.145}, {"member": "Ca on a site of Ir", "r2SCAN": -0.181, "PBEsol": -0.143, "RPBE": -0.138}, {"member": "Sc on a site of Ir", "r2SCAN": -0.21, "PBEsol": -0.176, "RPBE": -0.168}, {"member": "Ti on a site of Ir", "r2SCAN": -0.216, "PBEsol": -0.185, "RPBE": -0.176}, {"member": "V on a site of Ir", "r2SCAN": -0.196, "PBEsol": -0.169, "RPBE": -0.162}, {"member": "Cr on a site of Ir", "note": "In PBEsol the largest moments at the main sites are 0.66, 0 and 0.42 μB, unlike r²SCAN's, so its energies are of another magnetic state. In RPBE the largest moments at the main sites are 1.53, 1.38 and 1.47 μB, unlike r²SCAN's, so its energies are of another magnetic state.", "r2SCAN": -0.135, "PBEsol": -0.135, "RPBE": -0.12}, {"member": "Mn on a site of Ir", "note": "In PBEsol the largest moments at the main sites are 2.42, 2.59 and 2.41 μB, unlike r²SCAN's, so its energies are of another magnetic state.", "r2SCAN": -0.117, "PBEsol": -0.1, "RPBE": -0.093}, {"member": "Fe on a site of Ir", "r2SCAN": -0.135, "PBEsol": -0.091, "RPBE": -0.095}, {"member": "Co on a site of Ir", "note": "In PBEsol the largest moments at the main sites are 1.15, 1.43 and 1.28 μB, unlike r²SCAN's, so its energies are of another magnetic state.", "r2SCAN": -0.094, "PBEsol": -0.054, "RPBE": -0.062}, {"member": "Cu on a site of Ir", "r2SCAN": -0.076, "PBEsol": -0.056, "RPBE": -0.052}, {"member": "Zn on a site of Ir", "r2SCAN": -0.111, "PBEsol": -0.085, "RPBE": -0.082}, {"member": "Ga on a site of Ir", "r2SCAN": -0.116, "PBEsol": -0.092, "RPBE": -0.089}, {"member": "Ge on a site of Ir", "r2SCAN": -0.099, "PBEsol": -0.081, "RPBE": -0.078}, {"member": "As on a site of Ir", "r2SCAN": -0.093, "PBEsol": -0.087, "RPBE": -0.091}, {"member": "Se on a site of Ir", "r2SCAN": -0.18, "PBEsol": -0.134, "RPBE": -0.149}, {"member": "Y on a site of Ir", "r2SCAN": -0.218, "PBEsol": -0.177, "RPBE": -0.174}, {"member": "Nb on a site of Ir", "r2SCAN": -0.216, "PBEsol": -0.187, "RPBE": -0.179}, {"member": "Mo on a site of Ir", "r2SCAN": -0.179, "PBEsol": -0.155, "RPBE": -0.149}, {"member": "Ru on a site of Ir", "r2SCAN": -0.053, "PBEsol": -0.046, "RPBE": -0.044}, {"member": "Rh on a site of Ir", "r2SCAN": -0.005, "PBEsol": -0.002, "RPBE": -0.002}, {"member": "Pd on a site of Ir", "r2SCAN": 0.013, "PBEsol": 0.016, "RPBE": 0.016}, {"member": "Ag on a site of Ir", "r2SCAN": -0.017, "PBEsol": -0.004, "RPBE": -0.004}, {"member": "Cd on a site of Ir", "r2SCAN": -0.066, "PBEsol": -0.043, "RPBE": -0.043}, {"member": "In on a site of Ir", "r2SCAN": -0.093, "PBEsol": -0.069, "RPBE": -0.068}, {"member": "Sn on a site of Ir", "r2SCAN": -0.099, "PBEsol": -0.078, "RPBE": -0.076}, {"member": "Sb on a site of Ir", "r2SCAN": -0.089, "PBEsol": -0.073, "RPBE": -0.072}, {"member": "Te on a site of Ir", "r2SCAN": -0.085, "PBEsol": -0.081, "RPBE": -0.085}, {"member": "La on a site of Ir", "r2SCAN": -0.232, "PBEsol": -0.182, "RPBE": -0.189}, {"member": "Hf on a site of Ir", "r2SCAN": -0.219, "PBEsol": -0.185, "RPBE": -0.178}, {"member": "Ta on a site of Ir", "r2SCAN": -0.213, "PBEsol": -0.184, "RPBE": -0.176}, {"member": "W on a site of Ir", "r2SCAN": -0.184, "PBEsol": -0.16, "RPBE": -0.154}, {"member": "Re on a site of Ir", "r2SCAN": -0.133, "PBEsol": -0.116, "RPBE": -0.112}, {"member": "Os on a site of Ir", "r2SCAN": -0.064, "PBEsol": -0.056, "RPBE": -0.054}, {"member": "Pt on a site of Ir", "r2SCAN": 0.039, "PBEsol": 0.035, "RPBE": 0.035}, {"member": "Au on a site of Ir", "r2SCAN": 0.034, "PBEsol": 0.036, "RPBE": 0.034}, {"member": "Pb on a site of Ir", "r2SCAN": -0.062, "PBEsol": -0.046, "RPBE": -0.046}, {"member": "Bi on a site of Ir", "r2SCAN": -0.07, "PBEsol": -0.057, "RPBE": -0.06}], "agreement": {"margin": 0.01, "all methods": {"on_each_member's_sign": {"agree": 42, "disagree": 0, "too_close_to_tell": 2}, "on_each_pair's_order": {"agree": 806, "disagree": 5, "too_close_to_tell": 135}}, "PBEsol against r2SCAN": {"on_each_member's_sign": {"agree": 42, "disagree": 0, "too_close_to_tell": 2}, "on_each_pair's_order": {"agree": 815, "disagree": 3, "too_close_to_tell": 128}, "mean_difference": 0.0225, "mean_absolute_difference_as_percent_of_the_mean_size": 17.7, "mean_absolute_difference_in_changes_between_members_as_percent_of_their_mean_size": 18.9}, "RPBE against r2SCAN": {"on_each_member's_sign": {"agree": 42, "disagree": 0, "too_close_to_tell": 2}, "on_each_pair's_order": {"agree": 824, "disagree": 2, "too_close_to_tell": 120}, "mean_difference": 0.0244, "mean_absolute_difference_as_percent_of_the_mean_size": 19.2, "mean_absolute_difference_in_changes_between_members_as_percent_of_their_mean_size": 19.4}}}]}